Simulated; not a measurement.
{"property": "local vibrational modes of a defect", "host": "bulk hexagonal BN", "formula": "BN", "defect": "O on a site of N paired with a vacancy of B", "symbol": "O_N–v_B", "charge": "-1", "space_group_of_the_host": "P6_3/mmc", "series": ["Local modes of O on a site of N paired with another defect, in bulk hexagonal BN", "Local modes of O_N–v_B in bulk hexagonal BN, by charge", "Local modes of O_N–v_B(-1) across hosts"], "method": "Every value is calculated by DFT, and not measured, in the plane-wave PAW program VASP 6.6.1, and is in the meta-GGA r²SCAN unless it's under another method's name. The cell has 96 sites, on the measured lattice (Wyckoff, Crystal Structures, volume 1, 1963), with one mean-value k-point, a cutoff of 500 eV and the PAW files B_GW, N_GW_new and O_GW_new. Its charge has a uniform background, and its forces no correction for that. Each run began with a rough one in PBEsol, from neutral atoms, whose mismatch in charge can set off a BRMIX warning there. The form and spin that it starts from were the lowest at this charge in HSE06, in a search of many sites, shapes and spins in our DFT code, on an earlier build, in which this charge is stable for some Fermi levels. That leaves out states whose carrier spreads into the host's bands. Such a search misses a lower form in about 4% of cases. r²SCAN relaxed that start, and moved the light atom (O#1) by ±0.02 Å along three axes. The other force constants began as the perfect supercell's in r²SCAN, with guessed springs for new bonds. Those that a local mode needs were then calculated, by further moves along it, until at least 95% of it lay along calculated moves. That analysis is by our own code. To compare methods, the screened hybrid HSE06 and the GGAs PBEsol and RPBE were each set to relax the defect in that cell, and to move one light atom there along its stiffest axis. All keep that one lattice. Each method's own would change its values. There is no dispersion term, spin–orbit coupling, temperature or zero-point expansion of the lattice.", "lab_check": "For modes of heavier atoms, r²SCAN passed a check against 45 measured lines in semiconductors, with none in an oxide. It found no mode for one. Its harmonic values of the rest were 2.0% off on average and 9% at worst, and its changes between defects in one host were 8% off, with the right sign in 269 of the 270 that were over 3%. HSE06 was about 2% off, and PBEsol and RPBE 3 to 4% too low. Over both H and heavier atoms, 45 isotope shifts were 4.6% off. Most of the measured lines were read in abstracts, reviews and tables, and no mode in a gap of the host's bands was among them.", "known_error": "In 95 defects in oxides, nitrides and other crystals with wide gaps, a cell of about twice this size changed local modes by 0.5% on average and 2.6% at most, but for one that relaxed otherwise. A 2×2×2 k-mesh changed those of about 120 defects by 0.2% on average and 3% at most. Harder PAW files at 950 eV changed 115 defects' modes by 0.5% on average and 7% at most. Moving every atom changed three defects' by at most 0.2%. A mode near a band's edge can count as local in one cell and not in another, and one can be missed if it's weakly localised, above all in a gap, or if it lies mostly on a displaced neighbour. Under 1,000 cm⁻¹ HSE06's values, which come from its forces, are now and then rough. ", "definitions": "A local mode here lies outside the perfect crystal's phonon bands (over 1% above their top, or in a gap and 2.5% clear of them), and has at least 30% of its kinetic energy on the light atoms and their neighbours. The defect's other atoms may have modes of their own, which are given apart, and only where they were calculated and lie over 2% above the bands. The point group is that of the atoms within about 3 Å of the defect, to 0.05 Å. Modes that it makes degenerate are given as one, at their mean, since the cell's shape and its k-points can split them, and can lower the point group too. Wavenumbers are harmonic unless they're called anharmonic, and are for each element's commonest isotope. Whether a mode shows in infrared absorption or Raman scattering isn't calculated. A light atom's force constants and own wavenumbers are with every other atom held, along its three principal axes, and aren't lines of a spectrum. Its quartiles are those of the wavenumbers among which its kinetic energy along that axis is shared once all atoms move. Inside the host's bands these are rough, since they rest mostly on the perfect crystal's force constants, and are no sharp lines. A small v is a vacancy.", "structure_in_r²SCAN": {"shape": "One O lies on a 3-fold site of N, with 2 B at 1.37 Å. A 3-fold site of B is empty, 1.59 Å from the O.", "point_group": "C2v", "atoms_Å": {"O#1": "0.000 0.000 0.000", "B#2": "0.086 -1.366 0.001", "B#3": "-1.143 0.753 0.001", "N#4": "2.703 0.077 0.003", "N#5": "1.423 2.281 0.001"}, "largest_force_left_eV/Å": 0.006}, "electrons_in_r²SCAN": {"net_spin_μB": 1, "moments_in_the_atoms'_spheres_μB": {"N#4": 0.38, "N#5": 0.38}, "least_gap_within_one_spin_at_the_k_point_eV": 1.92, "energies_of_other_net_spins_above_it_unrelaxed_eV": {"3 μB": 4.48}}, "top_of_the_host's_phonon_bands_in_r²SCAN": "1541 cm⁻¹, from the force constants of a perfect cell of 168 sites. Those lack the long-range field of the longest longitudinal optical waves, which may lie higher, or in a gap. Without that field a gap among the optical bands can also close, and a mode in it then isn't listed.", "local_modes": "In r²SCAN none was found about O#1, whose motion is shared among the host's own modes, or only weakly localised.", "light_atoms_in_r²SCAN": [{"atom": "O#1", "neighbours_Å": {"B#3": 1.369, "B#2": 1.369}, "angle_between_them_°": 127, "principal_axes": [{"axis": "-0.50 0.87 0.00", "force_constant_eV/Å²": 57.1, "own_wavenumber_cm⁻¹": 985, "quartiles_cm⁻¹": [530, 990, 1270]}, {"axis": "0.87 0.50 0.00", "force_constant_eV/Å²": 28.0, "own_wavenumber_cm⁻¹": 689, "quartiles_cm⁻¹": [460, 570, 770]}, {"axis": "0.00 0.00 1.00", "force_constant_eV/Å²": 4.36, "own_wavenumber_cm⁻¹": 272, "quartiles_cm⁻¹": [80, 80, 220]}]}], "own_wavenumber_of_O#1_along_its_stiffest_axis": {"by_method_cm⁻¹": {"r²SCAN": 985, "HSE06": 997, "PBEsol": 977, "RPBE": 973}, "methods'_range_as_%_of_their_mean": 2.4}, "bonds_by_method_Å": {"mean from O#1 to B#3 and B#2": {"r²SCAN": 1.369, "HSE06": 1.366, "PBEsol": 1.372, "RPBE": 1.375}}, "host_crystal": {"primitive_cell_Å": ["2.5040 0.0000 0.0000", "-1.2520 2.1685 0.0000", "0.0000 0.0000 6.6610"], "supercell_matrices": {"96 sites": [[3, 0, 1], [-3, 0, 1], [-2, -4, -1]]}}, "run_times": ["r²SCAN relaxation, force constants and local modes, in VASP, in the small cell (95 atoms): 1,540 s on 16 vCPUs (AMD EPYC).", "HSE06 relaxation and displacements, in VASP, in the small cell (95 atoms): 1,299 s on 32 vCPUs (Intel Xeon).", "PBEsol relaxation and displacements, in VASP, in the small cell (95 atoms): 518 s on 16 vCPUs (AMD EPYC).", "RPBE relaxation and displacements, in VASP, in the small cell (95 atoms): 479 s on 16 vCPUs (Intel Xeon).", "r²SCAN single point at another spin, in VASP, in the small cell (95 atoms): 512 s on 16 vCPUs (Intel Xeon)."]}